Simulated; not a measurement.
{"material": "amorphous SiO₂/largely crystalline HfO₂ with an oxide layer of La, at 10.9×10¹⁴ cations/cm²", "family": "thinner and thicker dipole layers between amorphous silica and largely crystalline hafnia", "design": {"dopant": "La", "codopant": null, "share": 50, "cations": 12}, "added_cations_1e14_per_cm2": {"La": 10.88}, "method": "Learned potentials made this structure. NEP89 quenched the two films, and PET-MAD relaxed them, and then, with every mass set to 25 u, melted the middle of the stack at 5000 K, held it at 3200 K for 4.5 ps, cooled it to 1400 K in 9 ps and then to 100 K, and relaxed it. r²SCAN at 500 eV (PAW, Γ point, dipole correction) then relaxed it for up to 12 steps, towards 0.12 eV/Å. Atoms tagged 0 stayed where the potentials put them, and those tagged 2 moved as one body. The undoped stacks' and crystalline oxides' values were calculated beforehand in the DFT code, with the same PAW files. A threshold shift is the vacuum step of a blank, which is the same stack with a layer of HfO₂, less this stack's. The blank's layer has as many cations as this one. What HSE06 adds to the blank is taken from a blank with eight. No cell was tested for whether bonds still join the silica to the hafnia.", "check_against_measurements": "At this dose the method failed its check. With La, Al and Y, mean shifts from the blank were 0.37 V off, where predicting no shift gives 0.29, though the three came out in the measured order. From the stack with no layer, which wasn't the check's zero, they were 0.20 V off. The measured values were interpolated or scaled from other doses, and the other elements and quantities are unchecked at this one. Measured with La alone, in other stacks: −55 mV for each 10¹⁴/cm² (Suarez-Segovia et al., IEEE Electron Device Letters), and −0.35 V from a cap of unknown dose (Sato et al., VLSI Symposium 2008).", "limits": "There is no silicon channel, gate metal or fixed charge, and the layer was put at the interface by hand. The potentials have no explicit long-range electrostatics. PET-MAD's energies favour large dipoles more than r²SCAN's do, so it probably exaggerates differences between layers. The slab's free faces can set its gap. The melt's height is fixed by an assumed volume for each oxide, which the added thickness mostly repeats.", "note": "This is one small glass. Its step scatters from glass to glass by 0.6 to 1.2 V, depending on the layer, so only the mean of many is a prediction. A state's shares are as the DFT code divides it among the atoms, and another division would give other shares.", "zero_of_the_shifts": "The blank only adds HfO₂ to HfO₂, which should shift nothing, yet its vacuum step lies 0.41 ± 0.05 V from that of the stack with no layer, for an unknown cause. So the zero of these shifts is unsure by about that much, and those from the blank were mostly more negative than the measured ones.", "threshold_shift_of_all_cells_V": {"mean": -0.911, "standard_error": 0.063, "cells": 128, "mean_from_the_stack_with_no_layer": -0.501}, "r2SCAN": {"vacuum_step_hafnia_less_silica_eV": -0.392, "slab_gap_eV": 3.87, "highest_filled_state_shares": {"O": 0.93, "Si": 0.0, "Hf": 0.01, "La": 0.06}, "lowest_empty_state_shares": {"O": 0.24, "Si": 0.03, "Hf": 0.0, "La": 0.73}, "threshold_shift_V": -0.353, "largest_force_left_eV_per_angstrom": 0.114, "dopants": {"La": {"effective_coordination_number": 5.07, "oxygen_bond_angstrom": 2.401, "share_of_its_oxygens_on_Si": 0.59, "share_of_its_oxygens_on_Hf": 0.41}}, "Si_O_Si_bridges": 37, "oxygens_on_one_Si": 22, "O_O_bonds": 0}, "structure_from_the_learned_potentials": {"cell_angstrom": [10.5, 10.5, 31.0], "elements": "O O O Si O Si O Si O O O Si Si O Si O Si O O Si O O O Si Si O O O Si Si O Si O Si O Si O Si O Si O O Si O Si O O O O Si O O O O O O O O O O Si O Si O Si O O O O O Si O Hf Hf O Hf O O O O O O Hf O Hf Hf O Hf O Hf O O O O O Hf Hf Hf O O Hf O Hf O O O O Hf Hf O O O Hf O O O Hf O O Hf O O O Hf O O O O O O Hf O Hf O O O Hf O O Hf O O Hf O La La O La O La O O La O O La O O La La O O O O O La O La O O La O La O", "tags": "111010011010001111101001000000111001010101100100101101010011110010001110222112122122121111221112111212121121212122121122212221212111212212121221111111111111111111111111111111", "positions_angstrom": [[2.407, 5.972, 10.069], [4.711, 1.726, 16.389], [4.688, 0.705, 10.038], [3.048, 6.274, 8.598], [5.588, 5.639, 9.962], [3.704, 4.766, 6.133], [3.866, 1.414, 7.643], [3.569, 10.42, 10.94], [0.066, 9.7, 10.254], [5.513, 8.206, 5.518], [5.094, 4.494, 12.911], [8.765, 9.824, 6.451], [5.03, 0.634, 8.46], [2.208, 0.648, 5.694], [0.049, 8.938, 11.719], [4.445, 9.32, 11.771], [5.625, 7.066, 9.196], [6.974, 10.279, 11.724], [8.926, 1.777, 9.842], [8.962, 6.721, 6.642], [3.183, 6.249, 12.524], [8.94, 5.704, 7.922], [10.147, 10.12, 5.606], [1.901, 6.496, 11.519], [7.987, 1.631, 8.437], [7.657, 6.452, 5.671], [0.04, 3.918, 9.079], [5.44, 9.821, 7.569], [5.764, 9.775, 5.962], [8.961, 4.293, 8.718], [9.328, 7.903, 11.736], [6.131, 8.926, 11.667], [1.014, 1.406, 9.147], [3.611, 1.467, 6.043], [2.461, 5.691, 5.53], [9.63, 8.55, 16.834], [8.666, 0.412, 7.641], [8.106, 3.852, 14.251], [1.766, 6.825, 7.777], [1.167, 10.284, 9.234], [6.324, 6.992, 7.716], [8.063, 4.422, 10.039], [1.812, 2.252, 12.365], [6.371, 1.542, 8.51], [6.106, 6.777, 6.11], [3.783, 0.044, 14.478], [8.414, 3.063, 7.788], [5.112, 5.533, 5.707], [2.609, 9.805, 9.799], [1.471, 6.856, 6.168], [6.281, 8.167, 10.208], [3.065, 3.564, 17.681], [4.819, 0.511, 5.366], [0.702, 5.612, 12.109], [8.879, 8.308, 7.047], [2.816, 3.543, 12.162], [3.632, 4.993, 7.753], [3.628, 3.132, 5.72], [1.501, 8.076, 11.757], [7.68, 3.42, 12.704], [5.084, 0.498, 15.354], [6.345, 7.958, 12.969], [1.202, 9.896, 6.113], [1.726, 8.403, 5.633], [3.519, 4.704, 13.1], [1.096, 9.805, 7.717], [4.09, 7.516, 8.796], [7.354, 10.024, 5.634], [6.476, 0.836, 14.6], [0.463, 2.527, 11.418], [10.494, 2.419, 9.87], [10.402, 6.494, 5.9], [4.144, 9.338, 25.2], [9.401, 9.334, 25.212], [5.291, 0.585, 25.634], [2.856, 9.418, 21.538], [4.645, 5.445, 20.561], [0.364, 2.333, 23.815], [1.718, 0.614, 22.009], [5.616, 5.837, 23.815], [5.287, 4.088, 25.629], [2.251, 8.163, 15.55], [4.14, 5.835, 25.199], [8.147, 2.334, 23.629], [5.895, 0.757, 20.189], [1.482, 0.585, 24.097], [2.224, 4.077, 21.714], [0.276, 7.618, 20.098], [9.436, 0.635, 21.236], [8.607, 5.702, 21.486], [0.367, 9.335, 23.817], [8.142, 5.837, 23.628], [2.003, 1.925, 19.644], [6.994, 4.077, 21.961], [6.218, 3.988, 18.044], [1.477, 7.584, 24.093], [6.054, 4.075, 20.01], [2.94, 2.142, 21.411], [1.618, 7.605, 21.946], [2.851, 0.59, 25.572], [3.435, 1.651, 18.101], [0.044, 7.58, 25.627], [5.776, 7.275, 20.402], [5.286, 7.586, 25.63], [4.224, 0.412, 21.425], [4.594, 2.497, 20.054], [8.105, 0.586, 25.59], [6.364, 9.26, 17.886], [4.141, 2.335, 25.202], [6.959, 0.567, 21.963], [2.89, 5.832, 23.61], [6.644, 9.224, 20.076], [1.478, 4.083, 24.094], [2.896, 9.346, 23.612], [7.998, 8.274, 17.181], [5.622, 9.338, 23.82], [8.496, 2.34, 21.611], [0.334, 4.959, 16.799], [2.847, 4.087, 25.568], [9.399, 2.331, 25.212], [0.362, 5.832, 23.812], [6.969, 7.596, 22.012], [8.101, 7.586, 25.585], [6.732, 4.086, 24.111], [0.044, 4.082, 25.629], [7.245, 2.375, 20.017], [2.894, 2.333, 23.611], [5.36, 9.538, 16.155], [2.848, 7.587, 25.562], [9.49, 7.58, 21.752], [8.318, 9.312, 21.448], [9.621, 3.935, 21.547], [9.396, 5.832, 25.211], [9.884, 10.152, 16.606], [8.101, 4.085, 25.585], [8.151, 9.343, 23.629], [2.895, 6.005, 21.391], [0.048, 0.582, 25.632], [9.891, 5.877, 19.861], [6.736, 0.587, 24.114], [5.226, 6.686, 15.557], [5.621, 2.336, 23.821], [6.731, 7.586, 24.112], [1.806, 9.228, 19.831], [0.789, 5.965, 15.072], [5.942, 3.72, 10.988], [2.96, 4.748, 14.594], [0.101, 0.433, 19.011], [1.336, 1.986, 13.843], [9.005, 5.735, 11.739], [7.184, 5.826, 20.004], [7.067, 0.561, 18.27], [4.704, 4.411, 16.255], [9.775, 2.489, 18.414], [4.115, 7.817, 21.38], [4.09, 8.127, 14.162], [8.981, 5.254, 14.039], [9.686, 7.739, 15.411], [8.297, 0.887, 13.186], [2.877, 8.456, 17.854], [10.435, 10.001, 12.933], [9.367, 9.058, 19.74], [2.045, 6.405, 19.622], [8.845, 2.566, 14.881], [2.146, 0.353, 17.293], [0.853, 4.233, 18.819], [6.998, 4.373, 15.319], [1.321, 0.03, 15.038], [4.56, 10.468, 18.738], [2.698, 0.967, 11.797], [7.887, 2.474, 17.224], [0.288, 8.012, 17.874], [7.381, 6.904, 15.083], [5.145, 7.722, 18.507]]}, "structure_after_r2SCAN": {"cell_angstrom": [10.5, 10.5, 31.0], "elements": "O O O Si O Si O Si O O O Si Si O Si O Si O O Si O O O Si Si O O O Si Si O Si O Si O Si O Si O Si O O Si O Si O O O O Si O O O O O O O O O O Si O Si O Si O O O O O Si O Hf Hf O Hf O O O O O O Hf O Hf Hf O Hf O Hf O O O O O Hf Hf Hf O O Hf O Hf O O O O Hf Hf O O O Hf O O O Hf O O Hf O O O Hf O O O O O O Hf O Hf O O O Hf O O Hf O O Hf O La La O La O La O O La O O La O O La La O O O O O La O La O O La O La O", "tags": "111010011010001111101001000000111001010101100100101101010011110010001110222112122122121111221112111212121121212122121122212221212111212212121221111111111111111111111111111111", "positions_angstrom": [[2.37, 5.941, 10.033], [4.692, 1.629, 16.238], [4.702, 0.741, 10.038], [3.048, 6.274, 8.598], [5.544, 5.6, 9.937], [3.704, 4.766, 6.133], [3.866, 1.414, 7.643], [3.596, 10.409, 10.915], [0.109, 9.775, 10.219], [5.513, 8.206, 5.518], [5.033, 4.428, 12.911], [8.765, 9.824, 6.451], [5.03, 0.634, 8.46], [2.208, 0.648, 5.694], [0.067, 8.95, 11.636], [4.478, 9.282, 11.7], [5.616, 7.027, 9.19], [6.993, 10.248, 11.603], [8.94, 1.767, 9.825], [8.962, 6.721, 6.642], [3.15, 6.215, 12.447], [8.94, 5.704, 7.922], [10.147, 10.12, 5.606], [1.853, 6.482, 11.468], [7.987, 1.631, 8.437], [7.657, 6.452, 5.671], [0.04, 3.918, 9.079], [5.44, 9.821, 7.569], [5.764, 9.775, 5.962], [8.961, 4.293, 8.718], [9.326, 7.953, 11.56], [6.164, 8.889, 11.612], [1.051, 1.452, 9.088], [3.611, 1.467, 6.043], [2.461, 5.691, 5.53], [9.59, 8.495, 16.681], [8.666, 0.412, 7.641], [8.087, 3.784, 14.145], [1.766, 6.825, 7.777], [1.217, 10.333, 9.208], [6.324, 6.992, 7.716], [8.045, 4.415, 10.021], [1.815, 2.221, 12.322], [6.371, 1.542, 8.51], [6.106, 6.777, 6.11], [3.76, -0.031, 14.336], [8.414, 3.063, 7.788], [5.112, 5.533, 5.707], [2.661, 9.826, 9.737], [1.471, 6.856, 6.168], [6.323, 8.108, 10.173], [3.008, 3.471, 17.482], [4.819, 0.511, 5.366], [0.628, 5.637, 12.055], [8.879, 8.308, 7.047], [2.788, 3.52, 12.041], [3.632, 4.993, 7.753], [3.628, 3.132, 5.72], [1.505, 8.077, 11.679], [7.623, 3.355, 12.618], [5.073, 0.422, 15.186], [6.397, 7.915, 12.903], [1.202, 9.896, 6.113], [1.726, 8.403, 5.633], [3.453, 4.668, 13.014], [1.096, 9.805, 7.717], [4.09, 7.516, 8.796], [7.354, 10.024, 5.634], [6.434, 0.807, 14.41], [0.452, 2.459, 11.399], [10.504, 2.415, 9.848], [10.402, 6.494, 5.9], [4.099, 9.251, 25.014], [9.356, 9.246, 25.026], [5.246, 0.498, 25.448], [2.812, 9.333, 21.365], [4.6, 5.366, 20.398], [0.32, 2.246, 23.63], [1.674, 0.527, 21.823], [5.572, 5.75, 23.629], [5.242, 4.0, 25.444], [2.228, 8.116, 15.422], [4.095, 5.747, 25.014], [8.102, 2.246, 23.444], [5.853, 0.675, 20.018], [1.437, 0.498, 23.912], [2.189, 3.995, 21.515], [0.227, 7.527, 19.921], [9.383, 0.549, 21.098], [8.545, 5.635, 21.306], [0.323, 9.248, 23.631], [8.097, 5.749, 23.443], [1.958, 1.858, 19.472], [6.939, 3.994, 21.783], [6.135, 3.898, 17.88], [1.432, 7.496, 23.908], [5.994, 3.998, 19.838], [2.89, 2.054, 21.232], [1.571, 7.518, 21.762], [2.806, 0.502, 25.387], [3.404, 1.583, 17.947], [-0.001, 7.492, 25.442], [5.73, 7.19, 20.22], [5.242, 7.498, 25.445], [4.173, 0.32, 21.23], [4.536, 2.413, 19.878], [8.06, 0.498, 25.405], [6.322, 9.197, 17.731], [4.096, 2.247, 25.016], [6.906, 0.493, 21.785], [2.845, 5.744, 23.425], [6.608, 9.144, 19.907], [1.433, 3.996, 23.909], [2.851, 9.259, 23.427], [7.973, 8.205, 17.058], [5.577, 9.251, 23.635], [8.446, 2.265, 21.424], [0.156, 4.852, 16.662], [2.802, 3.999, 25.383], [9.354, 2.243, 25.026], [0.317, 5.745, 23.626], [6.93, 7.492, 21.826], [8.057, 7.498, 25.4], [6.687, 3.998, 23.926], [-0.001, 3.995, 25.444], [7.182, 2.302, 19.84], [2.849, 2.246, 23.426], [5.394, 9.455, 15.95], [2.803, 7.5, 25.377], [9.449, 7.505, 21.578], [8.28, 9.232, 21.271], [9.562, 3.863, 21.397], [9.351, 5.744, 25.025], [9.841, 10.097, 16.484], [8.056, 3.997, 25.4], [8.106, 9.256, 23.444], [2.852, 5.925, 21.205], [0.003, 0.495, 25.447], [9.841, 5.792, 19.697], [6.691, 0.499, 23.929], [5.155, 6.562, 15.423], [5.576, 2.248, 23.636], [6.686, 7.499, 23.926], [1.756, 9.143, 19.662], [0.718, 5.911, 14.979], [5.884, 3.641, 10.982], [2.85, 4.701, 14.489], [0.076, 0.355, 18.869], [1.384, 1.984, 13.813], [8.897, 5.827, 11.688], [7.136, 5.739, 19.81], [7.019, 0.492, 18.1], [4.666, 4.263, 16.043], [9.704, 2.418, 18.369], [4.067, 7.738, 21.186], [4.076, 8.055, 14.068], [8.935, 5.196, 13.933], [9.629, 7.716, 15.24], [8.316, 0.83, 13.079], [2.852, 8.378, 17.72], [10.442, 9.972, 12.878], [9.329, 8.982, 19.569], [2.007, 6.318, 19.431], [8.845, 2.501, 14.759], [2.114, 0.278, 17.164], [0.802, 4.14, 18.668], [6.992, 4.277, 15.236], [1.322, -0.026, 14.944], [4.529, 10.373, 18.553], [2.697, 0.93, 11.766], [7.861, 2.426, 17.11], [0.244, 7.91, 17.695], [7.332, 6.807, 15.067], [5.114, 7.644, 18.33]]}, "run_times": ["melt and quench of 2 cells with the learned potential PET-MAD, 64 runs (174 atoms): 2,395 to 6,739 s each on 4 vCPUs (AMD EPYC, Intel Xeon).", "r²SCAN relaxation, 128 runs (174 atoms): 139 to 1,175 s each on 16 vCPUs (AMD EPYC, Intel Xeon).", "HSE06 single point, 4 runs (174 atoms): 492 to 1,382 s each on 16 vCPUs (AMD EPYC, Intel Xeon)."]}